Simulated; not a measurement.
{"formula": "Ca2PtZn", "space_group": "P2_1/m", "property": "relaxed structure and formation energy", "method": {"name": "r²SCAN", "program": "our DFT code", "known_error": "On alloys and other crystals with few anions or none in our tests, it missed measured formation enthalpies by 0.05 eV per atom and volumes by 1.5% on average. Its competing phases and elements may have used one too. Put on one zero, their energies agreed within 0.13 meV per atom in nine of ten, but about one magnetic run in fifty ended in another state."}, "notes": ["A learned potential took the relaxation's first steps, and DFT finished it. No distortion of lower symmetry was looked for, except any that an order of spins or orbitals brings, so the crystal may be unstable against one.", "The values with spin–orbit coupling rest on a further run, with no atom moved. All the others leave it out. In our tests on six compounds, our DFT code and VASP differed by 0.01 eV per atom on average in the coupling's effect on the formation energy.", "The hull is built from a list of measured and predicted phases of these elements, in the same method. Most of those were relaxed by a learned potential and then loosely by DFT, which in a few left the potential's cell as it was.", "In our tests the cohesive energies of 22 transition metals missed by 0.4 eV per atom on average, and a compound carries its elements' errors in proportion.", "The states at the Fermi level are averaged over about 0.1 eV.", "A label such as Ca1 counts that element's sites, in the structure's order.", "The formation energy is relative to fcc Ca, fcc Pt and hcp Zn."], "structure": {"cell": {"a": 5.827, "b": 4.29, "c": 8.256, "beta": 109.31}, "sites": [["Ca", "2e", 0.1974, 0.25, 0.4224], ["Ca", "2e", 0.7296, 0.25, 0.9343], ["Pt", "2e", 0.1619, 0.25, 0.7806], ["Zn", "2e", 0.6462, 0.25, 0.2798]], "relaxed_in": "r²SCAN", "before_relaxation": {"source": "a calculated one from the Open Quantum Materials Database", "space_group": "P2_1/m", "cell": {"a": 5.858, "b": 4.326, "c": 8.267, "beta": 109.81}, "sites": [["Ca", "2e", 0.1961, 0.25, 0.4216], ["Ca", "2e", 0.7301, 0.25, 0.935], ["Pt", "2e", 0.1588, 0.25, 0.7817], ["Zn", "2e", 0.6419, 0.25, 0.2817]]}}, "values": {"formation_energy_eV_per_atom": -0.71, "energy_above_hull_meV_per_atom": 0, "cohesive_energy_eV_per_atom": 3.54, "band_gap_eV": 0.0, "states_at_fermi_level_per_eV_per_atom": 0.53, "unenhanced_sommerfeld_coefficient_mJ_per_K2_per_mol_of_atoms": 1.25, "density_g_per_cm3": 5.81, "volume_Å3_per_atom": 24.35, "magnetic_order": "none", "formation_energy_with_spin_orbit_eV_per_atom": -0.689, "band_gap_with_spin_orbit_eV": 0.0, "states_at_fermi_level_with_spin_orbit_per_eV_per_atom": 0.52, "dimensions_of_bonding": 3, "is_polar": false, "nearest_neighbours_Å": {"Pt–Zn": 2.54, "Ca–Pt": 3.03, "Ca–Zn": 3.03}, "neighbours": {"Ca1": "3 Pt (1 at 3.03 and 2 at 3.08 Å), 4 Zn (1 at 3.03, 2 at 3.16 and 1 at 3.20 Å) and 4 Ca (2 at 3.67 and 2 at 3.78 Å)", "Ca2": "3 Zn (1 at 3.05 and 2 at 3.16 Å), 4 Pt (2 at 3.09, 1 at 3.13 and 1 at 3.17 Å) and 6 Ca (2 at 3.67, 2 at 3.78 and 2 at 3.85 Å)", "Pt": "2 Zn at 2.54 Å (115° apart) and 7 Ca at 3.03 to 3.17 Å", "Zn": "2 Pt at 2.54 Å (115° apart) and 7 Ca at 3.03 to 3.20 Å"}, "lowest_mixture_of_other_formulas": [{"formula": "Ca3Pt2Zn2", "space_group": "Pbcm", "share_of_atoms": 0.547, "formation_energy_eV_per_atom": -0.776, "structure_is_by_analogy": true}, {"formula": "Ca7Pt3", "space_group": "Pnma", "share_of_atoms": 0.312, "formation_energy_eV_per_atom": -0.769, "structure_is_by_analogy": true}, {"formula": "CaZn2", "space_group": "Imma", "share_of_atoms": 0.141, "formation_energy_eV_per_atom": -0.318, "structure_is_from": "the Materials Project"}], "energy_above_that_mixture_meV_per_atom": -1}, "notes_on_the_results": {"notes": ["Another structure of this formula, one built by analogy in space group Fm-3m, lies 134 meV per atom above the crystal.", "The relaxed crystal is itself among the listed phases, one from OQMD.", "No lower state came from starting with parallel spins."]}, "run_times": {"relaxation_and_ground_state": ["The learned potential PET-MAD, first guess at the structure, which DFT may not use (8 atoms): 15 s on 4 vCPUs (AMD EPYC).", "Our DFT code, r²SCAN single point, 4 runs (8 atoms): from 15 s (180 k-points, light settings) to 27 s (180 k-points, spin-polarised, light settings) on 4 vCPUs (AMD EPYC), summing to 88 s.", "Our DFT code, r²SCAN single point (8 atoms, 480 k-points): 11 s on 16 vCPUs (AMD EPYC).", "Our DFT code, r²SCAN relaxation, 2 runs (8 atoms): 11 s (200 k-points, 5 steps) and 20 s (480 k-points, 4 steps) on 16 vCPUs (AMD EPYC).", "Our DFT code, r²SCAN single point with band energies (8 atoms, 240 k-points, bands at 324 k-points): 15 s on 16 vCPUs (AMD EPYC).", "Our DFT code, r²SCAN single point with density of states (8 atoms, 96 k-points, 768-point k-mesh for the density of states): 12 s on 16 vCPUs (AMD EPYC).", "Our DFT code, r²SCAN+SOC single point with density of states (8 atoms, 96 k-points, 768-point k-mesh for the density of states): 42 s on 16 vCPUs (AMD EPYC).", "Together these used 36 vCPU-minutes."]}}